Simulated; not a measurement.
{"formula": "La2HfRh4As3", "space_group": "P-4m2", "property": "relaxed structure and formation energy", "method": {"name": "r²SCAN", "program": "dft", "known_error": "On compounds other than oxides and halides in our tests, it missed measured formation enthalpies by 0.06 eV per atom and volumes by 1.6% on average. Its competing phases and elements may have used any of our builds. Put on one zero, their energies agreed within 0.13 meV per atom in nine of ten, but about one magnetic run in fifty ended in another state."}, "notes": ["A learned potential took the relaxation's first steps, and DFT finished it. No distortion of lower symmetry was looked for, except any that an order of spins or orbitals brings, so the crystal may be unstable against one.", "The values with spin–orbit coupling rest on a further run, with no atom moved. All the others leave it out.", "The hull is built from a list of measured and predicted phases of these elements, in the same method. Most of those were relaxed by a learned potential and then loosely by DFT, which in a few left the potential's cell as it was.", "In our tests the cohesive energies of 22 transition metals missed by 0.4 eV per atom on average, and a compound carries its elements' errors in proportion.", "The states at the Fermi level are averaged over about 0.1 eV.", "A label such as Rh1 counts that element's sites, in the structure's order.", "Our list of phases has no other structure of this formula, so none was compared."], "structure": {"cell": {"a": 4.159, "c": 11.043}, "sites": [["La", "2g", 0, 0.5, 0.269], ["Hf", "1a", 0, 0, 0], ["Rh", "1c", 0.5, 0.5, 0.5], ["Rh", "1d", 0, 0, 0.5], ["Rh", "2g", 0, 0.5, 0.8576], ["As", "1b", 0.5, 0.5, 0], ["As", "2g", 0, 0.5, 0.6318]], "relaxed_in": "r²SCAN", "before_relaxation": {"source": "a calculated one from the Alexandria database", "space_group": "P-4m2", "cell": {"a": 4.177, "c": 11.107}, "sites": [["La", "2g", 0, 0.5, 0.2696], ["Hf", "1a", 0, 0, 0], ["Rh", "1c", 0.5, 0.5, 0.5], ["Rh", "1d", 0, 0, 0.5], ["Rh", "2g", 0, 0.5, 0.8575], ["As", "1b", 0.5, 0.5, 0], ["As", "2g", 0, 0.5, 0.6325]]}}, "values": {"formation_energy_eV_per_atom": -1.066, "energy_above_hull_meV_per_atom": 138, "cohesive_energy_eV_per_atom": 5.53, "band_gap_eV": 0.0, "states_at_fermi_level_per_eV_per_atom": 0.56, "unenhanced_sommerfeld_coefficient_mJ_per_K2_per_mol_of_atoms": 1.33, "density_g_per_cm3": 9.5, "volume_Å3_per_atom": 19.1, "magnetic_order": "none", "formation_energy_with_spin_orbit_eV_per_atom": -1.066, "band_gap_with_spin_orbit_eV": 0.0, "states_at_fermi_level_with_spin_orbit_per_eV_per_atom": 0.56, "dimensions_of_bonding": 3, "is_polar": false, "nearest_neighbours_Å": {"Rh–As": 2.49, "Hf–Rh": 2.61, "La–As": 3.14}, "neighbours": {"La": "6 As (4 at 3.14 and 2 at 3.63 Å), 8 Rh (4 at 3.26 and 4 at 3.29 Å) and 2 Hf at 3.63 Å [1 more As at 4.01 Å]", "Hf": "4 Rh at 2.61 Å, 4 As at 2.94 Å and 4 La at 3.63 Å", "Rh1 and Rh2": "4 As at 2.54 Å, 4 Rh at 2.94 Å and 4 La at 3.29 Å [RhAs₄ tetrahedron]", "Rh3": "3 As (1 at 2.49 and 2 at 2.61 Å), 2 Hf at 2.61 Å and 4 La at 3.26 Å", "As1": "4 Rh at 2.61 Å, 4 Hf at 2.94 Å and 4 La at 3.63 Å", "As2": "5 Rh (1 at 2.49 and 4 at 2.54 Å) and 4 La at 3.14 Å"}, "lowest_mixture_of_other_formulas": [{"formula": "Hf2Rh5As", "space_group": "Pbam", "share_of_atoms": 0.4, "formation_energy_eV_per_atom": -0.911, "structure_is_by_analogy": true}, {"formula": "LaAs", "space_group": "Fm-3m", "share_of_atoms": 0.3, "formation_energy_eV_per_atom": -1.838, "structure_is_from": "the Materials Project"}, {"formula": "LaRh3As2", "space_group": "C2/m", "share_of_atoms": 0.3, "formation_energy_eV_per_atom": -0.96, "structure_is_from": "Alexandria"}], "energy_above_that_mixture_meV_per_atom": 138}, "notes_on_the_results": {"notes": ["Through its 6 As, La shares faces with 2 La, edges with 2 La, 2 Hf and 9 Rh, and corners with 8 La (La–As–La 132 to 139°), 4 Hf and 10 Rh. Through its 4 As, Hf shares edges with 4 La, 4 Hf and 4 Rh, and corners with 8 La, 4 Hf (Hf–As–Hf 180°) and 8 Rh. Through their 4 As, Rh1 and Rh2 each share edges with 4 La and 4 Rh, and corners with 8 La and 8 Rh (Rh–As–Rh 110 to 125°). Through its 3 As, Rh3 shares edges with 5 La and 2 Hf, and corners with 2 La, 4 Hf and 10 Rh (Rh–As–Rh 106 to 125°).", "The formation energy is relative to double hcp La, hcp Hf, fcc Rh and black As (not its usual form).", "No lower state came from starting with parallel or opposed spins. The first, coarse run had moments, which died in the relaxation."]}, "run_times": {"relaxation_and_ground_state": ["The learned potential PET-MAD, first guess at the structure, which DFT may not use (10 atoms): 16 s on 4 vCPUs (AMD EPYC).", "r²SCAN single point, 9 runs (10 atoms): from 18 s (196 k-points, light settings) to 64 s (256 k-points, light settings) on 4 vCPUs (Intel Xeon), summing to 5.1 min.", "r²SCAN single point, 3 runs (20 atoms, spin-polarised, light settings): from 31 s (128 k-points) to 52 s (108 k-points) on 16 vCPUs, summing to 2.0 min.", "r²SCAN relaxation, 2 runs (10 atoms, 196 k-points, spin-polarised, 5 steps): 15 to 24 s each on 16 vCPUs.", "r²SCAN single point with band energies (10 atoms, 256 k-points, bands at 115 k-points): 12 s on 16 vCPUs (Intel Xeon).", "r²SCAN single point with density of states (10 atoms, 147 k-points, 1,176-point k-mesh for the density of states): 11 s on 16 vCPUs (AMD EPYC).", "r²SCAN+SOC single point with density of states (10 atoms, 147 k-points, 1,176-point k-mesh for the density of states): 28 s on 16 vCPUs (AMD EPYC).", "Together these used 77 vCPU-minutes."]}}